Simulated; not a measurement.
{"formula": "Hf2CuAu", "space_group": "P4mm", "property": "Mössbauer parameters", "of": {"nucleus": "197Au"}, "method": {"name": "r²SCAN", "program": "dft", "known_error": "Those of linear gold(I) were 11 to 38% too small, and those of square-planar gold(III) up to 1.9 mm/s off, most of all where the measured one is near zero."}, "notes": ["Spin–orbit coupling is left out, which can move the gradients at and beside Hf and Au. In our tests it moved some heavy elements' by next to nothing, and Bi's in Bi₂Se₃ by over half.", "The line was fitted to shifts from −1.47 to +2.45 mm/s, so one outside that range may be further off."], "structure": {"cell": {"a": 3.376, "c": 6.326}, "sites": [["Hf", "1a", 0, 0, 0], ["Hf", "1b", 0.5, 0.5, 0.303], ["Cu", "1a", 0, 0, 0.5294], ["Au", "1b", 0.5, 0.5, 0.7541]], "relaxed_in": "r²SCAN", "starting_structure": "a calculated one from the Open Quantum Materials Database"}, "values": {"sites": {"Au": {"isomer_shift_mm_per_s": null, "quadrupole_splitting_mm_per_s": -1.47, "Vzz_1e21_V_per_m2": -13.9, "asymmetry": 0, "Vzz_axis": "along c (towards a neighbouring Hf)"}}}, "ground_state": {"method": "r²SCAN", "program": "dft", "energy_above_hull_meV_per_atom": 17, "magnetic_order": "none"}, "notes_on_the_results": {"notes": ["The parameters are for atoms at rest. Velocities are for the γ ray of 77.3 keV. The splitting has the sign of eQVzz, for the ground level's tabulated quadrupole moment Q of +547 mb (Stone, IAEA, INDC(NDS)-0833, 2021).", "At Au the isomer shift comes out as +5.21 mm/s.", "By Löwdin's projections in the DFT code, Au's d orbitals hold 9.55 electrons, and dxy + dx²−y² − (dxz + dyz)/2 − dz² is +0.05, with z along the axis of Vzz. These counts move charge from anions to cations, so they compare only between sites with like neighbours, and to about 0.03 electron. A positive imbalance makes Vzz more positive, but uneven p orbitals, which aren't counted, often outweigh it.", "The isomer shift is against a source in Pt, from the density at the nucleus by a straight line that is fitted to the measured shifts of 12 sites. It misses those by nearly a fifth of their range, so the shift isn't given as a value."]}, "run_times": {"this_property": ["r²SCAN single point with electric field gradients (4 atoms, 13,824 k-points): 4.6 min on 4 vCPUs (Intel Xeon).", "r²SCAN single point with electric field gradients on a coarser k-mesh as a check (4 atoms, 5,202 k-points): 71 s on 4 vCPUs (Intel Xeon).", "r²SCAN single point (4 atoms, 2,800 k-points): 46 s on 4 vCPUs (AMD EPYC).", "Together these used 26 vCPU-minutes."]}}